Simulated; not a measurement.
{"formula": "K3NbSe4", "space_group": "Pnma", "property": "point defect", "of": {"defect": "Tm on K's site", "site": ["K", "8d", 0.0562, 0.5457, 0.2923]}, "method": {"name": "HSE06 supercell at one k-point, with the atoms held where r²SCAN+rVV10 left them after a search in PBEsol, and corrected for its size, with the 4f electrons of Tm held in the core, as many as Tm³⁺ has, with a higher spin's energy counted from its closed shell's by a second code", "program": "VASP 6.6.1, with our DFT code for the band gap and the permittivities, our DFT code for the energy of a higher spin against its closed shell, and pydefect 0.10.1 for the correction", "known_error": "This sort of defect wasn't checked systematically, but donors' levels deeper than 0.1 eV were 0.3 eV from measured ones on average, and anion vacancies' 0.5 eV; any level at which the 4f shell of Tm gains or loses an electron is missing, and so is any charge that needs one. None of those checks against measurement had a state whose energy was counted from its closed shell's by a second code, as one is here."}, "notes": ["Charges from +2 to 0 were calculated, in a supercell of 64 atoms whose images lie 13.6 Å apart. There, at one mean-value k-point, away from Γ, VASP relaxed twelve defect structures with PBEsol, and then, with r²SCAN+rVV10, the best at each charge that the defect held. A relaxation stops, often at its first step in the second functional, once it is predicted to gain under 4 meV more in the first or 8 meV in the second, and that gain is counted. One that runs out of steps may have up to 50 meV left. The size correction (after Kumagai and Oba) uses a static permittivity of 6.9 to 10.8 by axis. Of two sites it is on the one that is lowest at a charge of +2, by 0.72 eV in PBEsol. Its other charges were started only there, and on another site its levels may differ.", "The remaining notes are on the crystal's structure and ground state.", "The gap in r²SCAN+rVV10 is typically 20 to 30% too narrow, by our tests."], "caution": "Some of these results are doubtful; see the notes after them.", "values": {"host_band_gap_eV": 2.66, "stable_charges": [2, 1, 0], "further_charges_may_be_stable": true, "transition_levels": [{"charges": "+2/+1", "above_valence_band_eV": 1.2, "below_conduction_band_eV": 1.46}, {"charges": "+1/0", "above_valence_band_eV": 1.95, "below_conduction_band_eV": 0.71}]}, "structure": {"cell": {"a": 9.597, "b": 11.005, "c": 9.659}, "sites": [["K", "4c", 0.1298, 0.25, 0.0886], ["K", "8d", 0.0562, 0.5457, 0.2923], ["Nb", "4c", 0.2122, 0.25, 0.5156], ["Se", "4c", 0.19, 0.25, 0.7624], ["Se", "4c", 0.4824, 0.25, 0.0848], ["Se", "8d", 0.1657, 0.5698, 0.9479]], "relaxed_in": "r²SCAN+rVV10", "starting_structure": "a calculated one from the Materials Project"}, "ground_state": {"method": "r²SCAN+rVV10", "program": "our DFT code", "energy_above_hull_meV_per_atom": 0, "magnetic_order": "none"}, "notes_on_the_results": {"notes": ["VASP then ran HSE06 on three of the defect's structures and on the perfect cell, with the atoms held. Those are the states that were stable in r²SCAN or might become so, and the hybrid hasn't tested any other charge. The valence-band top is the perfect cell's highest level, moved by r²SCAN's step from its k-point to the true top, and the gap of 2.7 eV is HSE06's by our DFT code.", "As the Fermi level rises through the gap, the defect's charge goes from +2 to +1, then 0. (+2/+1) lies 1.20 eV above the valence-band top and 1.46 eV below the conduction-band bottom. (+1/0) lies 1.95 eV above the valence-band top and 0.71 eV below the conduction-band bottom. No negative state was found to be stable in the gap.", "At a charge of +2, it has 7 Se at 2.89 to 3.40 Å and 1 Nb at 3.69 Å, where K had 7 Se at 3.30 to 3.63 Å, 1 K at 3.87 Å and 1 Nb at 3.89 Å (of which 1 K is now 4.15 Å away), and 3 Se atoms have moved 0.6 to 0.8 Å towards the defect's site. At a charge of +1, with one unpaired electron and 54% of the atoms' spin on one Nb, it has 6 Se at 2.81 to 2.96 Å and 1 Nb at 3.72 Å, where K had 7 Se at 3.30 to 3.63 Å, 1 K at 3.87 Å and 1 Nb at 3.89 Å (of which 1 K is now 4.26 Å away and 1 Se is now 4.31 Å away), and lies 0.7 Å off the site, and one Se atom has moved 1.2 Å towards the defect's site. At a charge of 0, with two unpaired electrons and 69% of the atoms' spin on two Nb, it has 6 Se at 2.80 to 2.95 Å and 1 Nb at 3.71 Å, where K had 7 Se at 3.30 to 3.63 Å, 1 K at 3.87 Å and 1 Nb at 3.89 Å (of which 1 K is now 4.30 Å away and 1 Se is now 4.28 Å away), and lies 0.7 Å off the site, and one Se atom has moved 1.1 Å towards the defect's site.", "Where a closed shell's last filled and first empty orbitals lay close in energy and were at least partly localised, our DFT code relaxed it in r²SCAN+rVV10 both without spin and as a triplet. For the charge of 0, where they lay 0.27 eV apart, the triplet was then relaxed in VASP too, and there it lies 0.08 eV lower than the closed shell, and so takes its place. So the spin at 0 is unsure in r²SCAN+rVV10. Our DFT code then ran HSE06 on both spins, each held at its own structure in r²SCAN+rVV10. The higher spin's energy is VASP's for the closed shell plus our DFT code's difference, and its atoms' spins are our DFT code's, by Hirshfeld's partition. In HSE06 the triplet at 0 is 0.33 eV lower than the closed shell, and takes its place. No state with opposed spins and no net moment was sought.", "The 4f electrons of Tm are held in the core, so any band edge, level or trapping that they would bring is left out. No run was made at a negative charge, since the search stops where PBEsol shows no level of the defect's own for more electrons, so such a state isn't ruled out.", "Each charge's spin was chosen at a k-point that splits degenerate levels, and in PBEsol unless another came close there or a triplet was run as above, so a higher one may be the true one. Only the nearest neighbours are listed, so longer bonds may be left out.", "HSE06 often makes so wide a gap too narrow, by a few tenths of an eV or, in the widest, by over 2 eV, so levels may lie further from one edge or both than is given, and one just inside the true gap may be missed."]}, "run_times": {"this_property": ["Our DFT code, r²SCAN single point (32 atoms, 8 k-points): 24 s on 4 vCPUs (AMD EPYC).", "Our DFT code, r²SCAN single point (32 atoms, 36 k-points): 13 s on 16 vCPUs (AMD EPYC).", "Our DFT code, r²SCAN single point with band energies, 2 runs (32 atoms): 9 s (3×3×3 k-mesh, bands at 4 k-points) and 27 s (8 k-points, bands at 46 k-points) on 16 vCPUs (AMD EPYC).", "Our DFT code, r²SCAN single point with band energies (32 atoms, 8 k-points, bands at 4 k-points): 27 s on 4 vCPUs (AMD EPYC).", "Our DFT code, HSE06 single point (32 atoms, 4 k-points): 3.0 min on 32 vCPUs (Intel Xeon).", "Our DFT code, r²SCAN DFPT Γ-point phonons, permittivity and Born charges with their ground state (32 atoms, 3×3×3 k-mesh, further k-points of its own for the field's response): 7.2 min on 16 vCPUs (Intel Xeon).", "pydefect, finite-size charge corrections, 11 runs: 2 to 3 s each on 4 vCPUs (AMD EPYC), summing to 32 s.", "Our DFT code, r²SCAN+rVV10 relaxation of a supercell's atoms, to compare its spins (64 atoms, 1 k-point, 3 steps): 7.8 min on 4 vCPUs (Intel Xeon).", "Our DFT code, r²SCAN+rVV10 relaxation of a supercell's atoms, to compare its spins (64 atoms, 1 k-point, spin-polarised, 5 steps): 6.9 min on 16 vCPUs (Intel Xeon).", "Our DFT code, HSE06 single point of a supercell, to compare its spins, 2 runs (64 atoms, 1 k-point): 15 min and 29 min (spin-polarised) on 4 vCPUs (Intel Xeon).", "Its runs, timed or not, include those on the perfect crystal, and the semilocal search for the defect's structures."]}}